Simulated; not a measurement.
{"formula": "Na2PdBr5", "space_group": "Cmcm", "property": "Bader charges", "method": {"name": "r²SCAN+rVV10, with Bader's analysis of the density", "program": "our DFT code", "known_error": "In our tests on over 100 crystals, our DFT code's and VASP's mean charges of an element differed by 0.01 e in the median, and by about 0.3 e at most, in perchlorates, where our DFT code's match a calculation with all the electrons."}, "notes": ["Sites are numbered by element in the order of the structure's list, and are given only where an element's atoms differ by 0.05 e or more.", "A Bader charge is not an oxidation state: in a salt it's usually smaller, and in an alloy it also counts how the atoms share the space.", "Our own script averages the atoms' charges, and gives any maximum of the density on a bond between two like atoms of a non-metal or metalloid to those atoms.", "Electrons between the atoms, as in an electride, count as an atom's unless the density has a maximum there."], "caution": "The crystal's structure or ground state is in some doubt; see the notes after the results.", "values": {"mean_charges_e": {"Na": 0.87, "Pd": 0.63, "Br": -0.47}, "charges_of_unlike_sites_e": {"Br1": -0.46, "Br2": -0.43, "Br3": -0.53}, "mean_basin_volumes_Å3": {"Na": 9.5, "Pd": 15.7, "Br": 37.7}}, "structure": {"cell": {"a": 5.556, "b": 13.127, "c": 12.703}, "sites": [["Na", "8f", 0, 0.1717, 0.0753], ["Pd", "4c", 0, 0.8128, 0.25], ["Br", "4c", 0, 0.3136, 0.25], ["Br", "8f", 0, 0.0541, 0.6152], ["Br", "8f", 0, 0.3214, 0.6098]], "relaxed_in": "r²SCAN+rVV10", "starting_structure": "a calculated one from the Alexandria database"}, "ground_state": {"method": "r²SCAN+rVV10", "program": "our DFT code", "energy_above_hull_meV_per_atom": 51, "magnetic_order": "none"}, "notes_on_the_results": {"notes": ["The basins leave out 4% of the cell, where the density is under 0.001 electrons per bohr³.", "The remaining notes are on the crystal's structure and ground state.", "In our runs, under 1% of the halogen-rich crystals that began from a measured structure were metals without moments. So the real crystal may distort, split its valences or take moments, and have a gap, though HSE06 seldom opened one in such a metal's own structure."]}, "run_times": {"this_property": ["Our DFT code, r²SCAN+rVV10 single point with Bader charges (16 atoms, 192 k-points): 26 s on 16 vCPUs (Intel Xeon)."]}}